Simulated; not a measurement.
{"formula": "BaCaMg2In2", "space_group": "P-3m1", "property": "electric field gradients and quadrupole couplings", "method": {"name": "r²SCAN", "program": "dft", "known_error": "In our tests on 74 crystals, 83 quadrupole couplings of various elements lay typically 10% from the measured ones, and within 25% four times in five, though small ones can be far off."}, "notes": ["The gradients are for atoms at rest. Vzz is the tensor's principal value of largest size. A coupling is the size of eQVzz/h, for the isotope's tabulated quadrupole moment Q (Stone, IAEA, INDC(NDS)-0833, 2021).", "Spin–orbit coupling is left out, which can move the gradients at and beside In. In our tests it moved some heavy elements' by next to nothing, and Bi's in Bi₂Se₃ by over half."], "caution": "Some of these results are doubtful; see the notes after them.", "structure": {"cell": {"a": 5.096, "c": 8.348}, "sites": [["Ba", "1a", 0, 0, 0], ["Ca", "1b", 0, 0, 0.5], ["Mg", "2d", "1/3", "2/3", 0.315], ["In", "2d", "1/3", "2/3", 0.7073]], "relaxed_in": "r²SCAN", "starting_structure": "a calculated one from the Alexandria database"}, "values": {"sites": {"Ba": {"Vzz_1e21_V_per_m2": -4.05, "asymmetry": 0.0, "isotope": "137Ba", "quadrupole_coupling_size_MHz": 23.1, "highest_NQR_line_MHz": 11.6}, "Ca": {"Vzz_1e21_V_per_m2": 0.43, "asymmetry": 0.0, "isotope": "43Ca", "quadrupole_coupling_size_MHz": 0.424, "highest_NQR_line_MHz": 0.091}, "Mg": {"Vzz_1e21_V_per_m2": 1.34, "asymmetry": 0.0, "isotope": "25Mg", "quadrupole_coupling_size_MHz": 6.46, "highest_NQR_line_MHz": 1.94}, "In": {"Vzz_1e21_V_per_m2": 12.1, "asymmetry": 0.0, "Vzz_axis": "along c (towards a neighbouring Mg)", "isotope": "115In", "quadrupole_coupling_size_MHz": 226, "highest_NQR_line_MHz": 37.7}}}, "ground_state": {"method": "r²SCAN", "program": "dft", "energy_above_hull_meV_per_atom": 9, "magnetic_order": "none"}, "notes_on_the_results": {"notes": ["By Löwdin's projections, In's p orbital along the axis of Vzz holds 0.92 electrons, and the two across it 1.10 each on average. These counts move charge from anions to cations, so they compare only between sites with like neighbours, and to about 0.03 electron. In our tests an imbalance of under 0.2 electron followed the gradient poorly.", "At Ba, Ca and Mg, a coarser mesh of k-points may change the gradient by up to a quarter, or by 0.04 × 10²¹ V/m² where it is small."]}, "run_times": {"this_property": ["r²SCAN single point with electric field gradients (6 atoms, 2,560 k-points): 9 s on 16 vCPUs (AMD EPYC).", "r²SCAN single point with electric field gradients (6 atoms, 1,352 k-points): 24 s on 4 vCPUs (AMD EPYC).", "r²SCAN single point (6 atoms, 576 k-points): 17 s on 4 vCPUs (AMD EPYC).", "Together these used 5.1 vCPU-minutes."]}}